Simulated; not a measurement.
{"formula": "CuPtAsO6", "space_group": "C2/c", "property": "electric field gradients and quadrupole couplings", "method": {"name": "r²SCAN+U (U = 3 eV on Cu)", "program": "dft", "known_error": "In our tests on 74 crystals, none a known magnet or with a U, 83 quadrupole couplings lay typically 10% from the measured ones, but small ones can be far off, and in four salts with nearly degenerate d orbitals Fe's Mössbauer splittings were mostly 1.6 to 3 times too large."}, "notes": ["The gradients are for atoms at rest. Vzz is the tensor's principal value of largest size. A coupling is the size of eQVzz/h, for the isotope's tabulated quadrupole moment Q (Stone, IAEA, INDC(NDS)-0833, 2021). A site's number counts its element's sites in the structure's order.", "Spin–orbit coupling is left out, which can move the gradients at and beside Pt. In our tests it moved some heavy elements' by next to nothing, and Bi's in Bi₂Se₃ by over half.", "The gradients are those of the magnetic state, whose order, uneven filling of the orbitals or slight distortion can give a site a gradient or an asymmetry that the structure's symmetry forbids. Where it makes a site's atoms differ, the largest is given. An NQR line leaves out the hyperfine field of that order, which would split it.", "The remaining notes are on the crystal's structure and ground state.", "A non-collinear magnetic order, of which none was calculated, may be lower.", "r²SCAN+U can choose the wrong magnetic order, or give one to a crystal that really has none.", "With a U, an order of the d orbitals can distort a crystal far more than it really does."], "caution": "Some of these results are doubtful; see the notes after them.", "values": {"sites": {"Cu": {"Vzz_1e21_V_per_m2": -22.2, "asymmetry": 0.19, "Vzz_axis": "at 89° to its shortest bond (to O)", "isotope": "63Cu", "quadrupole_coupling_size_MHz": 118, "highest_NQR_line_MHz": 59.3}, "Pt": {"Vzz_1e21_V_per_m2": null}, "As": {"Vzz_1e21_V_per_m2": 4.12, "asymmetry": 0.4, "isotope": "75As", "quadrupole_coupling_size_MHz": 31.0, "highest_NQR_line_MHz": 15.9}, "O1": {"Vzz_1e21_V_per_m2": -13.4, "asymmetry": 0.26, "isotope": "17O", "quadrupole_coupling_size_MHz": 8.31, "highest_NQR_line_MHz": 2.46}, "O2": {"Vzz_1e21_V_per_m2": -8.3, "asymmetry": 0.73, "isotope": "17O", "quadrupole_coupling_size_MHz": 5.14, "highest_NQR_line_MHz": 1.42}, "O3": {"Vzz_1e21_V_per_m2": -14.6, "asymmetry": 0.25, "isotope": "17O", "quadrupole_coupling_size_MHz": 9.01, "highest_NQR_line_MHz": 2.67}}}, "structure": {"cell": {"a": 4.908, "b": 8.781, "c": 8.705, "beta": 92.13}, "sites": [["Cu", "4a", 0, 0, 0], ["Pt", "4e", 0, 0.3133, 0.25], ["As", "4e", 0, 0.6425, 0.25], ["O", "8f", 0.1535, 0.4907, 0.3674], ["O", "8f", 0.1657, 0.2045, 0.8635], ["O", "8f", 0.1934, 0.1519, 0.3685]], "relaxed_in": "r²SCAN+U (U = 3 eV on Cu)", "starting_structure": "a calculated one from the Alexandria database"}, "ground_state": {"method": "r²SCAN+U", "program": "dft", "energy_above_hull_meV_per_atom": 72, "magnetic_order": "ferromagnetic"}, "notes_on_the_results": {"notes": ["In 10²¹ V/m², Vzz comes out as −4.92 (asymmetry 0.38) at Pt. That isn't given as a value, since it's what is left of large parts that cancel, on which our codes have disagreed.", "By Löwdin's projections, Cu's d orbitals hold 9.20 electrons, and dxy + dx²−y² − (dxz + dyz)/2 − dz² is −0.69, with z along the axis of Vzz. These counts move charge from anions to cations, so they compare only between sites with like neighbours, and to about 0.03 electron. A positive imbalance makes Vzz more positive, but uneven p orbitals, which aren't counted, often outweigh it.", "At As, O1, O2 and O3, a coarser mesh of k-points may change the gradient by up to a quarter, or by 0.04 × 10²¹ V/m² where it is small.", "The remaining notes are on the crystal's structure and ground state.", "The crystal's relaxation began in space group P-31c with 18 atoms in the primitive cell, and didn't keep that symmetry.", "The electrons with a U may settle in several states, and this is the lowest that a search found in this cell.", "The crystal comes out as a metal with its U, which suits insulators: a U favours moments, and an order of charges or orbitals that would open a gap can be missed.", "Spin–orbit coupling takes the ground state's density of states at the Fermi level from 0.29 to 0.38 per eV per atom."]}, "run_times": {"this_property": ["r²SCAN+U single point with electric field gradients, 2 runs (18 atoms, spin-polarised): 68 s (500 k-points) and 2.0 min (1,024 k-points) on 16 vCPUs (AMD EPYC).", "r²SCAN+U single point (18 atoms, 480 k-points, spin-polarised): 76 s on 16 vCPUs (AMD EPYC).", "Together these used 71 vCPU-minutes."]}}